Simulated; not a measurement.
{"series": "Core levels after adsorption of C2H2 on the metals, nitrides and oxides that meet in selective deposition", "what_changes": "the surface", "about": "These values are gathered from the members' own records, and the series may have further members that aren't given here. A pair of members is compared in the methods that have both. The methods disagree on it if two put it in opposite orders, each by more than any stated margin, and it's otherwise too close to tell if one is within that margin. Signs are counted likewise. A percentage is null where the mean size is within the margin. Agreement between methods doesn't show that they're right.", "quantities": [{"quantity": "C 1s binding energy from the Fermi level, in eV", "methods_and_checks": ["Plane-wave PAW DFT in VASP 6.6.1, as the difference of total energies with and without a core hole, corrected on a surface for the hole's periodic images. Each functional takes the same structure, which r²SCAN+rVV10 in our DFT code relaxed, mostly from a learned potential's proposal. Each element's binding energies are tied to one measured line, so the functionals' agreement on their size shows little, and it's their changes between members that test them. The runs have a frozen core, and on our test molecules r²SCAN's 2p shifts of Al, Si, P and S were on average 6 to 7% larger than all-electron PySCF's, by up to 0.6 eV, and some metals' were off by as large a share or more. A small shift whose initial- and final-state parts nearly cancel can be off by a larger one. A member with unlike atoms of an element gives the sort that its note names. Unless the quantity names an element, that atom can be of another element from one member to the next, as the one that binds comes first. Outside metals each face has its own zero, its vacuum level, so a change of binding energy between faces includes that of their potentials, and spectra wouldn't show it as it stands. Members can differ in their site and coverage, and their own records have the known errors."], "members": [{"member": "bare Cu(111)", "note": "1s of C in C2H2, bonded to H and C, and to 3 Cu of the surface", "r²SCAN": 283.55, "RPBE": 283.64, "PBEsol": 283.8}, {"member": "bare Ru(0001)", "note": "1s of C in C2H2, bonded to H and C, and to 3 Ru of the surface", "r²SCAN": 283.86, "RPBE": 283.92, "PBEsol": 284.07}, {"member": "Ru(0001), with a quarter layer of O in hcp hollows (2×2)", "note": "1s of C in C2H2, bonded to H and C, and to 2 Ru of the surface", "r²SCAN": 283.39, "RPBE": 283.46, "PBEsol": 283.6}, {"member": "bare Mo(110)", "note": "1s of C in C2H2, bonded to H and C, and to 3 Mo of the surface", "r²SCAN": 283.54, "RPBE": 283.62, "PBEsol": 283.77}, {"member": "bare TiN(100)", "note": "1s of C in C2H2, bonded to H and C, and to Ti of the surface; its sort is unchecked against measurements", "r²SCAN": 282.36, "RPBE": 282.35, "PBEsol": 282.48}], "agreement": {"margin": 0.1, "all methods": {"on_each_member's_sign": {"agree": 5, "disagree": 0}, "on_each_pair's_order": {"agree": 9, "disagree": 0, "too_close_to_tell": 1}}, "RPBE against r²SCAN": {"on_each_member's_sign": {"agree": 5, "disagree": 0}, "on_each_pair's_order": {"agree": 9, "disagree": 0, "too_close_to_tell": 1}, "mean_difference": 0.058, "mean_absolute_difference_as_percent_of_the_mean_size": 0.0, "mean_absolute_difference_in_changes_between_members_as_percent_of_their_mean_size": 7.0}, "PBEsol against r²SCAN": {"on_each_member's_sign": {"agree": 5, "disagree": 0}, "on_each_pair's_order": {"agree": 9, "disagree": 0, "too_close_to_tell": 1}, "mean_difference": 0.204, "mean_absolute_difference_as_percent_of_the_mean_size": 0.1, "mean_absolute_difference_in_changes_between_members_as_percent_of_their_mean_size": 8.9}}}, {"quantity": "shift from free C2H2's C bonded to H and C, in eV", "methods_and_checks": ["Plane-wave PAW DFT in VASP 6.6.1, as the difference of total energies with and without a core hole, corrected on a surface for the hole's periodic images. Each functional takes the same structure, which r²SCAN+rVV10 in our DFT code relaxed, mostly from a learned potential's proposal. Each element's binding energies are tied to one measured line, so the functionals' agreement on their size shows little, and it's their changes between members that test them. The runs have a frozen core, and on our test molecules r²SCAN's 2p shifts of Al, Si, P and S were on average 6 to 7% larger than all-electron PySCF's, by up to 0.6 eV, and some metals' were off by as large a share or more. A small shift whose initial- and final-state parts nearly cancel can be off by a larger one. A member with unlike atoms of an element gives the sort that its note names. Unless the quantity names an element, that atom can be of another element from one member to the next, as the one that binds comes first. Outside metals each face has its own zero, its vacuum level, so a change of binding energy between faces includes that of their potentials, and spectra wouldn't show it as it stands. Members can differ in their site and coverage, and their own records have the known errors."], "members": [{"member": "bare Cu(111)", "note": "1s of C in C2H2, bonded to H and C, and to 3 Cu of the surface; counted from free C2H2's C bonded to H and C", "r²SCAN": -2.95, "RPBE": -3.05, "PBEsol": -2.74}, {"member": "bare Ru(0001)", "note": "1s of C in C2H2, bonded to H and C, and to 3 Ru of the surface; counted from free C2H2's C bonded to H and C", "r²SCAN": -2.45, "RPBE": -2.51, "PBEsol": -2.22}, {"member": "Ru(0001), with a quarter layer of O in hcp hollows (2×2)", "note": "1s of C in C2H2, bonded to H and C, and to 2 Ru of the surface; counted from free C2H2's C bonded to H and C", "r²SCAN": -2.76, "RPBE": -2.81, "PBEsol": -2.56}, {"member": "bare Mo(110)", "note": "1s of C in C2H2, bonded to H and C, and to 3 Mo of the surface; counted from free C2H2's C bonded to H and C", "r²SCAN": -3.19, "RPBE": -3.23, "PBEsol": -2.96}, {"member": "bare TiN(100)", "note": "1s of C in C2H2, bonded to H and C, and to Ti of the surface; counted from free C2H2's C bonded to H and C; its sort is unchecked against measurements", "r²SCAN": -6.29, "RPBE": -6.32, "PBEsol": -6.08}, {"member": "hydroxylated monoclinic HfO₂(-111), with 2.3 terminal OH and 2.3 bridging OH per nm²", "note": "1s of C in C2H2, bonded to H and C, and to O of the surface; counted from free C2H2's C bonded to H and C; its sort is unchecked against measurements", "r²SCAN": -0.87, "HSE06": -0.84, "PBEsol": -0.96}], "agreement": {"margin": 0.1, "all methods": {"on_each_member's_sign": {"agree": 6, "disagree": 0}, "on_each_pair's_order": {"agree": 15, "disagree": 0}}, "PBEsol against r²SCAN": {"on_each_member's_sign": {"agree": 6, "disagree": 0}, "on_each_pair's_order": {"agree": 15, "disagree": 0}, "mean_difference": 0.165, "mean_absolute_difference_as_percent_of_the_mean_size": 6.3, "mean_absolute_difference_in_changes_between_members_as_percent_of_their_mean_size": 5.7}, "RPBE against r²SCAN": {"on_each_member's_sign": {"agree": 5, "disagree": 0}, "on_each_pair's_order": {"agree": 10, "disagree": 0}, "mean_difference": -0.056, "mean_absolute_difference_as_percent_of_the_mean_size": 1.6, "mean_absolute_difference_in_changes_between_members_as_percent_of_their_mean_size": 2.0}}}, {"quantity": "shift from the substrate's own line, of a surface atom that the species has changed, in eV", "methods_and_checks": ["Plane-wave PAW DFT in VASP 6.6.1, as the difference of total energies with and without a core hole, corrected on a surface for the hole's periodic images. Each functional takes the same structure, which r²SCAN+rVV10 in our DFT code relaxed, mostly from a learned potential's proposal. Each element's binding energies are tied to one measured line, so the functionals' agreement on their size shows little, and it's their changes between members that test them. The runs have a frozen core, and on our test molecules r²SCAN's 2p shifts of Al, Si, P and S were on average 6 to 7% larger than all-electron PySCF's, by up to 0.6 eV, and some metals' were off by as large a share or more. A small shift whose initial- and final-state parts nearly cancel can be off by a larger one. A member with unlike atoms of an element gives the sort that its note names. Unless the quantity names an element, that atom can be of another element from one member to the next, as the one that binds comes first. Outside metals each face has its own zero, its vacuum level, so a change of binding energy between faces includes that of their potentials, and spectra wouldn't show it as it stands. Members can differ in their site and coverage, and their own records have the known errors."], "members": [{"member": "bare Cu(111)", "note": "2p3/2 of surface Cu bonded to 9 Cu, and to C of the species", "r²SCAN": -0.06, "RPBE": -0.04, "PBEsol": -0.03}, {"member": "bare Ru(0001)", "note": "3d5/2 of surface Ru bonded to 9 Ru, and to 2 C of the species", "r²SCAN": -0.14, "RPBE": -0.13, "PBEsol": -0.13}, {"member": "Ru(0001), with a quarter layer of O in hcp hollows (2×2)", "note": "3d5/2 of surface Ru bonded to O and 9 Ru, and to C of the species", "r²SCAN": 0.12, "RPBE": 0.12, "PBEsol": 0.11}, {"member": "bare Mo(110)", "note": "3d5/2 of surface Mo bonded to 10 Mo, and to C of the species", "r²SCAN": -0.1, "RPBE": -0.12, "PBEsol": -0.13}, {"member": "bare TiN(100)", "note": "2p3/2 of surface Ti bonded to 5 N, and to C of the species; its sort is unchecked against measurements", "r²SCAN": 0.29, "RPBE": 0.19, "PBEsol": 0.15}, {"member": "hydroxylated monoclinic HfO₂(-111), with 2.3 terminal OH and 2.3 bridging OH per nm²", "note": "4f7/2 of surface Hf bonded to 5 O, and to C of the species; its sort is unchecked against measurements", "r²SCAN": -0.23, "HSE06": -0.23, "PBEsol": -0.2}], "agreement": {"margin": 0.1, "all methods": {"on_each_member's_sign": {"agree": 4, "disagree": 0, "too_close_to_tell": 2}, "on_each_pair's_order": {"agree": 9, "disagree": 0, "too_close_to_tell": 6}}, "PBEsol against r²SCAN": {"on_each_member's_sign": {"agree": 4, "disagree": 0, "too_close_to_tell": 2}, "on_each_pair's_order": {"agree": 9, "disagree": 0, "too_close_to_tell": 6}, "mean_difference": -0.0183, "mean_absolute_difference_as_percent_of_the_mean_size": 26.6, "mean_absolute_difference_in_changes_between_members_as_percent_of_their_mean_size": 30.7}, "RPBE against r²SCAN": {"on_each_member's_sign": {"agree": 3, "disagree": 0, "too_close_to_tell": 2}, "on_each_pair's_order": {"agree": 6, "disagree": 0, "too_close_to_tell": 4}, "mean_difference": -0.018, "mean_absolute_difference_as_percent_of_the_mean_size": 21.1, "mean_absolute_difference_in_changes_between_members_as_percent_of_their_mean_size": 25.0}}}]}